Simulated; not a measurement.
{"formula": "YMnRu", "space_group": "Imma", "property": "electric field gradients and quadrupole couplings", "method": {"name": "r²SCAN", "program": "dft", "known_error": "In our tests on 74 crystals, none a known magnet or with a U, 83 quadrupole couplings lay typically 10% from the measured ones, but small ones can be far off, and in four salts with nearly degenerate d orbitals Fe's Mössbauer splittings were mostly 1.6 to 3 times too large."}, "notes": ["The gradients are for atoms at rest. Vzz is the tensor's principal value of largest size. A coupling is the size of eQVzz/h, for the isotope's tabulated quadrupole moment Q (Stone, IAEA, INDC(NDS)-0833, 2021).", "The gradients are those of the magnetic state, whose order, uneven filling of the orbitals or slight distortion can give a site a gradient or an asymmetry that the structure's symmetry forbids. Where it makes a site's atoms differ, the largest is given. An NQR line leaves out the hyperfine field of that order, which would split it.", "The remaining notes are on the crystal's structure and ground state.", "r²SCAN can give a metal moments that are too large, or that the real one lacks, and can choose the wrong order.", "r²SCAN's large moments on Mn made several metals' volumes over 5% too large in our tests."], "caution": "Some of these results are doubtful; see the notes after them.", "values": {"sites": {"Y": {"Vzz_1e21_V_per_m2": -0.75, "asymmetry": 0.17}, "Mn": {"Vzz_1e21_V_per_m2": -5.5, "asymmetry": 0.4, "Vzz_axis": "at 54° to its shortest bond (to Mn)", "isotope": "55Mn", "quadrupole_coupling_size_MHz": 43.9, "highest_NQR_line_MHz": 12.8}, "Ru": {"Vzz_1e21_V_per_m2": -4.76, "asymmetry": 0.39, "isotope": "101Ru", "quadrupole_coupling_size_MHz": 53.0, "highest_NQR_line_MHz": 15.4}}}, "structure": {"cell": {"a": 5.454, "b": 5.183, "c": 7.67}, "sites": [["Y", "4e", 0, 0.25, 0.624], ["Mn", "4a", 0, 0, 0], ["Ru", "4c", 0.25, 0.25, 0.25]], "relaxed_in": "r²SCAN", "starting_structure": "a calculated one from the Alexandria database"}, "ground_state": {"method": "r²SCAN", "program": "dft", "energy_above_hull_meV_per_atom": 0, "magnetic_order": "antiferromagnetic"}, "notes_on_the_results": {"notes": ["By Löwdin's projections, Mn's d orbitals hold 5.53 electrons, and dxy + dx²−y² − (dxz + dyz)/2 − dz² is −0.07, with z along the axis of Vzz. These counts move charge from anions to cations, so they compare only between sites with like neighbours, and to about 0.03 electron. A positive imbalance makes Vzz more positive, but uneven p orbitals, which aren't counted, often outweigh it.", "At Y and Ru, a coarser mesh of k-points may change the gradient by up to a quarter, or by 0.04 × 10²¹ V/m² where it is small."]}, "run_times": {"this_property": ["r²SCAN single point with electric field gradients, 2 runs (6 atoms, spin-polarised): 54 s (12×12×12 k-mesh) and 2.0 min (3,888 k-points) on 16 vCPUs (AMD EPYC).", "r²SCAN single point (6 atoms, 10×10×10 k-mesh, spin-polarised): 21 s on 16 vCPUs (AMD EPYC).", "Together these used 52 vCPU-minutes."]}}